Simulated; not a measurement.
{"formula": "C16H22N2O5", "space_group": "P1", "property": "spin–orbit splittings at the band edges", "method": {"name": "r²SCAN with spin–orbit coupling", "program": "dft", "known_error": "In our tests on 11 semiconductors with no atom heavier than tellurium, r²SCAN's split-off energies were typically 5% under the measured ones (in Carrier and Wei, arXiv:cond-mat/0403409), while its gaps are usually too narrow, and its spin splittings have had only one test against measurement (Sakano et al., arXiv:1205.3005)."}, "notes": ["The bands, and so the gap, were made self-consistent with spin–orbit coupling, with no atom moved.", "Coordinates of k are in the reciprocal axes of the conventional cell.", "The remaining notes are on the crystal's structure and ground state.", "In a crystal of molecules, the gap in r²SCAN+rVV10 was typically 35 to 45% narrower than by G₀W₀ in our tests."], "values": {"r²SCAN_gap_without_the_coupling_eV": 3.35, "r²SCAN_gap_with_the_coupling_eV": 3.35, "valence_top_at": "near k = (0, 0.5, 0.33)", "conduction_bottom_at": "zone-boundary point k = (0.5, 0.5, 0)", "valence_spin_splitting_meV": 0, "valence_spin_splitting_coefficient_α_eV_Å": "under 0.05", "conduction_spin_splitting_meV": 0, "conduction_spin_splitting_coefficient_α_eV_Å": "under 0.05"}, "structure": {"cell": {"a": 5.023, "b": 5.454, "c": 13.994, "alpha": 83.19, "beta": 81.6, "gamma": 88.49}, "sites": [["C", "1a", 0, 0, 0], ["C", "1a", 0.0244, 0.2075, 0.585], ["C", "1a", 0.1021, 0.7877, 0.6678], ["C", "1a", 0.1159, 0.5329, 0.3961], ["C", "1a", 0.1689, 0.7305, 0.3236], ["C", "1a", 0.1942, 0.4654, 0.7947], ["C", "1a", 0.2145, 0.1618, 0.9373], ["C", "1a", 0.3246, 0.341, 0.9967], ["C", "1a", 0.3988, 0.7219, 0.2445], ["C", "1a", 0.4325, 0.0012, 0.8889], ["C", "1a", 0.7386, 0.4704, 0.171], ["C", "1a", 0.7186, 0.7468, 0.4637], ["C", "1a", 0.7732, 0.9432, 0.391], ["C", "1a", 0.8931, 0.5431, 0.4677], ["C", "1a", 0.914, 1.0105, 0.665], ["C", "1a", 1.0006, 0.9381, 0.3217], ["H", "1a", 0.0499, 0.0904, 0.2654], ["H", "1a", 0.1188, 0.7064, 0.5992], ["H", "1a", 0.0834, 0.9092, 0.063], ["H", "1a", 0.2463, 0.3729, 0.397], ["H", "1a", 0.168, 0.472, 0.0208], ["H", "1a", 0.3027, 0.8465, 0.6753], ["H", "1a", 0.3549, 0.9057, 0.8347], ["H", "1a", 0.3901, 0.2371, 0.0608], ["H", "1a", 0.4945, 0.4429, 0.9543], ["H", "1a", 0.4928, 0.8616, 0.9444], ["H", "1a", 0.6078, 0.1077, 0.8552], ["H", "1a", 0.5418, 0.7514, 0.5181], ["H", "1a", 0.6895, 0.5601, 0.102], ["H", "1a", 0.6378, 0.1012, 0.3891], ["H", "1a", 0.6392, 0.3157, 0.5686], ["H", "1a", 0.7105, 0.9599, 0.6565], ["H", "1a", 0.7626, 0.2724, 0.1695], ["H", "1a", 0.8156, 0.5652, 0.7669], ["H", "1a", 0.9203, 0.5519, 0.1873], ["H", "1a", 0.8241, 0.1078, 0.0256], ["H", "1a", 0.8992, 0.0899, 0.7339], ["H", "1a", 0.9363, 0.8593, 0.9589], ["O", "1a", 0.0656, 0.3016, 0.8647], ["O", "1a", 0.2687, 0.2377, 0.5617], ["O", "1a", 0.4392, 0.4855, 0.7741], ["O", "1a", 0.465, 0.8918, 0.1818], ["O", "1a", 0.521, 0.5, 0.2477], ["N", "1a", 0.8369, 0.3495, 0.5433], ["N", "1a", 1.0141, 0.6072, 0.7498]], "relaxed_in": "r²SCAN+rVV10", "starting_structure": "a measured one from the Crystallography Open Database"}, "ground_state": {"method": "r²SCAN+rVV10", "program": "dft", "energy_above_hull_meV_per_atom": 141, "magnetic_order": "none"}, "notes_on_the_results": {"notes": ["Without the coupling, neither edge is a threefold level that lies clear of the other bands, so no split-off energy is given.", "Spins at the valence edge: the band's two branches lie within 1 meV of each other. Near the zone-boundary point k = (0, 0.5, 0.5) they have no splitting that is linear in k, or one with a coefficient under 0.05 eV Å.", "Spins at the conduction edge: the band's two branches lie within 1 meV of each other. Near the zone-boundary point k = (0.5, 0.5, 0) they have no splitting that is linear in k, or one with a coefficient under 0.05 eV Å.", "The remaining notes are on the crystal's structure and ground state.", "Its volume ends 11% smaller and its cell's c ends 6% shorter than in the measured structure from which it began. The calculation leaves out thermal and zero-point expansion."]}, "run_times": {"this_property": ["r²SCAN single point, 2 runs (45 atoms): 15 s (32 k-points) and 28 s (120 k-points) on 16 vCPUs (Intel Xeon).", "r²SCAN single point with band energies, 2 runs (45 atoms, 32 k-points): 26 s (bands at 52 k-points) and 38 s (bands at 104 k-points) on 16 vCPUs (Intel Xeon).", "r²SCAN+SOC single point with band energies (45 atoms, 32 k-points, with a search for the band edges over many further k-points): 65 s on 16 vCPUs (AMD EPYC).", "Together these used 46 vCPU-minutes."]}}